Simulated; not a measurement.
{"formula": "Ag7Zn2GaSn2", "space_group": "Cmmm", "property": "relaxed structure and formation energy", "method": {"name": "r²SCAN", "program": "dft", "known_error": "On alloys and other crystals with few anions or none in our tests, it missed measured formation enthalpies by 0.05 eV per atom and volumes by 1.5% on average. Its competing phases and elements may have used any of our builds. Put on one zero, their energies agreed within 0.13 meV per atom in nine of ten, but about one magnetic run in fifty ended in another state."}, "notes": ["A learned potential took the relaxation's first steps, and DFT finished it. No distortion of lower symmetry was looked for, except any that an order of spins or orbitals brings, so the crystal may be unstable against one.", "The values with spin–orbit coupling rest on a further run, with no atom moved. All the others leave it out.", "The hull is built from a list of measured and predicted phases of these elements, in the same method. Most of those were relaxed by a learned potential and then loosely by DFT, which in a few left the potential's cell as it was.", "In our tests the cohesive energies of 22 transition metals missed by 0.4 eV per atom on average, and a compound carries its elements' errors in proportion.", "The states at the Fermi level are averaged over about 0.1 eV.", "A label such as Ag1 counts that element's sites, in the structure's order.", "Our list of phases has no other structure of this formula, so none was compared.", "r²SCAN puts grey tin, the reference for Sn, about 0.1 eV per atom too far below white tin, the metal (against the real difference in Mehl et al., arXiv:2010.07168). So a metal's formation energy can be about 0.1 eV too high for each Sn atom, as our fit to measured intermetallics also finds, with a wide scatter. That changes its energy above the hull only where elemental Sn is a competing phase."], "values": {"formation_energy_eV_per_atom": 0.082, "energy_above_hull_meV_per_atom": 109, "cohesive_energy_eV_per_atom": 2.62, "band_gap_eV": 0.0, "states_at_fermi_level_per_eV_per_atom": 0.32, "unenhanced_sommerfeld_coefficient_mJ_per_K2_per_mol_of_atoms": 0.74, "density_g_per_cm3": 8.93, "volume_Å3_per_atom": 18.48, "magnetic_order": "none", "formation_energy_with_spin_orbit_eV_per_atom": 0.083, "band_gap_with_spin_orbit_eV": 0.0, "states_at_fermi_level_with_spin_orbit_per_eV_per_atom": 0.32, "dimensions_of_bonding": 3, "is_polar": false, "nearest_neighbours_Å": {"Ag–Ag": 2.73, "Ag–Zn": 2.77, "Ag–Sn": 2.79, "Ag–Ga": 2.88}, "neighbours": {"Ag1": "4 Ga (2 at 2.88 and 2 at 3.00 Å) and 8 Ag at 2.89 Å [cuboctahedron]", "Ag2": "4 Ag (1 at 2.73, 2 at 3.00 and 1 at 3.03 Å), 2 Zn at 2.77 Å and 2 Sn at 2.79 Å", "Ag3": "6 Ag (2 at 2.88, 2 at 2.89 and 2 at 3.00 Å), 2 Zn at 2.89 Å, 2 Ga at 2.89 Å and 2 Sn at 2.93 Å [cuboctahedron]", "Zn": "6 Ag (2 at 2.77 and 4 at 2.89 Å) and 4 Sn (2 at 2.88 and 2 at 3.00 Å)", "Ga": "12 Ag (2 at 2.88, 8 at 2.89 and 2 at 3.00 Å) [cuboctahedron]", "Sn": "6 Ag (2 at 2.79 and 4 at 2.93 Å) and 4 Zn (2 at 2.88 and 2 at 3.00 Å)"}, "lowest_mixture_of_other_formulas": [{"formula": "Ag4ZnGa", "space_group": "Pnma", "share_of_atoms": 0.5, "formation_energy_eV_per_atom": -0.036, "structure_is_from": "Alexandria"}, {"formula": "Ag2Zn", "space_group": "P-62m", "share_of_atoms": 0.25, "formation_energy_eV_per_atom": -0.038, "structure_is_from": "Alexandria"}, {"formula": "Sn", "share_of_atoms": 0.167}, {"formula": "Ag", "share_of_atoms": 0.083}], "energy_above_that_mixture_meV_per_atom": 109}, "structure": {"cell": {"a": 5.765, "b": 6, "c": 12.824}, "sites": [["Ag", "2a", 0, 0, 0], ["Ag", "4h", 0.2372, 0, 0.5], ["Ag", "8m", 0.25, 0.25, 0.1561], ["Zn", "4k", 0, 0, 0.3121], ["Ga", "2b", 0.5, 0, 0], ["Sn", "4l", 0, 0.5, 0.3173]], "relaxed_in": "r²SCAN", "before_relaxation": {"source": "a calculated one from the Alexandria database", "space_group": "Cmmm", "cell": {"a": 5.822, "b": 6.057, "c": 13.029}, "sites": [["Ag", "2a", 0, 0, 0], ["Ag", "4h", 0.2384, 0, 0.5], ["Ag", "8m", 0.25, 0.25, 0.1568], ["Zn", "4k", 0, 0, 0.3127], ["Ga", "2b", 0.5, 0, 0], ["Sn", "4l", 0, 0.5, 0.3179]]}}, "notes_on_the_results": {"notes": ["The formation energy is relative to fcc Ag, hcp Zn, α-Ga and grey Sn.", "No lower state came from starting with parallel spins."]}, "run_times": {"relaxation_and_ground_state": ["The learned potential PET-MAD, first guess at the structure, which DFT may not use (12 atoms): 11 s on 4 vCPUs (AMD EPYC).", "r²SCAN single point, 4 runs (12 atoms): from 20 s (144 k-points, light settings) to 37 s (144 k-points, spin-polarised, light settings) on 4 vCPUs (Intel Xeon), summing to 1.7 min.", "r²SCAN single point (12 atoms, 432 k-points): 13 s on 16 vCPUs (Intel Xeon).", "r²SCAN relaxation (12 atoms, 196 k-points, 5 steps): 16 s on 16 vCPUs (Intel Xeon).", "r²SCAN single point with band energies (12 atoms, 196 k-points, bands at 198 k-points): 22 s on 16 vCPUs (Intel Xeon).", "r²SCAN single point with density of states (12 atoms, 147 k-points, 1,176-point k-mesh for the density of states): 11 s on 16 vCPUs (Intel Xeon).", "r²SCAN+SOC single point with density of states (12 atoms, 147 k-points, 1,176-point k-mesh for the density of states): 85 s on 16 vCPUs (Intel Xeon).", "Together these used 47 vCPU-minutes."]}}